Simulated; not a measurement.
{"film": "amorphous As₂Se₃", "gas": "CO₂", "method": "Plane-wave PAW DFT in VASP 6.6.1, at Γ, in fixed periodic cells with one neutral molecule or atom of the gas. The learned potential PET-MAD-S 1.6, with D3, proposed the sites and paths, and chose the optimiser's steps. Any structure here was then relaxed on r²SCAN+rVV10's own forces, with a cutoff of 400 eV and VASP's standard PAW datasets for most non-metals. Those settings also gave the vibrations, and leave multiple bonds such as N₂'s about 1% too long. Energies are single points at those structures, with more accurate datasets and a cutoff of 600 eV, in r²SCAN+rVV10, rev-vdW-DF2, PBE0-D3(BJ) and r²SCAN. The last lacks long-range dispersion, and any of them may prefer another site or path than the first's. Spin is assumed to be absent. Energies have no zero-point or thermal term, unless they say so.", "cells": "The film is modelled by 6 periodic cells, with no surface, which were chosen from 10 for a low energy and a wide gap. First a learned NEP potential quenched them from the melt at a median of about 0.5 K/ps under 0.3 GPa, and the learned PET-MAD-S 1.6 annealed those. r²SCAN, in an earlier build of our DFT code, then aged each by keeping whichever of over 100 local disturbances lowered it, and r²SCAN+rVV10 relaxed it to zero stress. This case tried 5 of them, with their atoms relaxed again in VASP.", "check_against_measurements": "This case has no verdict of its own. r²SCAN+rVV10's medians, with zero-point energy, were compared with measurements by marks that were set beforehand. For He, Ne, H₂, O₂, Ar and N₂ in plain, melt-quenched amorphous SiO₂ they're 0.07 eV from silica glass's heats of solution on average, and five bind too strongly. That passes the mark of 0.1 eV, but is 64% of their mean size, so it shows little more than that they're small. SiO₂ of ordinary density that was built by bond switching does the same.", "known_errors": "These are in r²SCAN+rVV10, with percentages of the values' mean size. A case's cells scatter by 0.12 eV (33%) on average, as a standard deviation, so a median of five is itself rough. In cells of 22 films, nearly all of light elements, eight k-points, relaxing at the final settings, or single points in a second code (our DFT code) each moved the value by at most 0.006 eV (under 2%) on average, as did eight copies of the cell with one molecule, in the learned potential. A harder search from another seed found a site more than 0.05 eV lower in 1 of 30 cells, by 0.38 eV (57% of that one).", "film_alone": {"atoms_in_a_cell": {"As": 42, "Se": 63}, "density_g_per_cm3": 4.41, "median_gap_at_Γ_eV": {"r²SCAN+rVV10": 1.4, "rev-vdW-DF2": 1.16, "PBE0-D3(BJ)": 2.58, "r²SCAN": 1.42}}, "definitions": "A cell's energy of solution is that of moving one molecule or atom from the vacuum to the lowest site found in that cell, and is negative where it binds. The gas has to stay whole, with no new covalent bond, though it may bind to a metal's ion, and H₂O, NH₃, HF and H₂ to any cation. The potential relaxed it from dozens of starts in each cell, and r²SCAN+rVV10 from the lowest few of those. A real film also has rare sites that cells so small lack, which could hold the first of a gas more tightly. The gas's vibrations are harmonic, with the film held. One whose force constant is negative or under 0.05 eV/Å² is listed as soft, and is raised to that wherever it's used. The film's strain energy is that of its atoms as they stand, with the gas taken away, minus the relaxed film's. Two of the film's atoms count as bonded up to 0.33 Å beyond their covalent radii's sum, but not a metal to a metal, Si or Ge, nor two cations that only share an edge. A bond is listed as broken or made only if their distance also changes by more than 0.5 Å.", "cells_with_a_value": 5, "free_gas_in_r²SCAN+rVV10": {"bonds_Å": [1.168, 1.168], "wavenumbers_per_cm": [650, 650, 1350, 2420]}, "median_energy_of_solution_eV": {"r²SCAN+rVV10": -0.29, "rev-vdW-DF2": -0.19, "PBE0-D3(BJ)": -0.28, "r²SCAN": 0.06}, "methods_with_dispersion_agree": {"on_the_sign": true, "spread_eV": 0.1, "as_a_percent_of_r²SCAN+rVV10's": 34}, "r²SCAN+rVV10's_median_with_the_gas's_zero-point_energy_eV": -0.27, "by_cell": {"cell 1": {"energy_above_the_free_gas_eV": {"r²SCAN+rVV10": -0.2, "rev-vdW-DF2": -0.1, "PBE0-D3(BJ)": -0.21, "r²SCAN": 0.15}, "r²SCAN+rVV10": {"zero-point_energy_above_the_free_gas's_eV": 0.02, "gas's_wavenumbers_per_cm": [70, 90, 100, 130, 150, 580, 600, 1350, 2390], "gas's_bonds_Å": [1.168, 1.169], "nearest_contacts_Å": "O···As 2.93, O···Se 3.16, O···As 3.18, C···Se 3.22, C···As 3.30, O···As 3.31", "gas's_Bader_charge": -0.1, "from_its_centre_to_the_untouched_film's_nearest_atom_Å": 2.54, "film's_largest_move_Å": "Se 0.72", "film's_strain_energy_eV": 0.11, "film's_bonds_changed": "none", "gas's_atoms_from_its_centre_Å": "C -0.01 0.01 0.00; O 0.22 0.14 1.14; O -0.21 -0.14 -1.14", "film's_atoms_within_4_Å_of_that_centre": "Se -2.97 1.10 0.66; As 0.16 3.24 -0.63; As 2.09 -2.41 1.48; As -0.27 -2.94 2.27; As 1.53 -1.44 -3.11; Se -0.38 -3.63 -1.14"}}, "cell 2": {"energy_above_the_free_gas_eV": {"r²SCAN+rVV10": -0.29, "rev-vdW-DF2": -0.19, "PBE0-D3(BJ)": -0.28, "r²SCAN": 0.06}, "r²SCAN+rVV10": {"zero-point_energy_above_the_free_gas's_eV": 0.02, "gas's_wavenumbers_per_cm": [70, 90, 110, 140, 150, 570, 600, 1340, 2390], "gas's_bonds_Å": [1.169, 1.169], "nearest_contacts_Å": "O···As 3.11, C···Se 3.11, O···Se 3.17, O···Se 3.17, O···As 3.19, O···Se 3.21", "gas's_Bader_charge": -0.08, "from_its_centre_to_the_untouched_film's_nearest_atom_Å": 2.81, "film's_largest_move_Å": "Se 0.33", "film's_strain_energy_eV": 0.1, "film's_bonds_changed": "none", "gas's_atoms_from_its_centre_Å": "C 0.00 0.00 0.00; O 0.44 1.06 -0.23; O -0.44 -1.06 0.23", "film's_atoms_within_4_Å_of_that_centre": "Se 2.84 -0.94 0.86; Se -1.49 -0.35 -2.94; Se -3.14 1.23 -0.04; As -3.53 -1.13 -0.04; Se 2.18 -0.39 -3.00; Se -0.20 3.16 2.05; Se -2.82 -1.61 2.25; Se -0.66 0.18 3.94"}}, "cell 3": {"energy_above_the_free_gas_eV": {"r²SCAN+rVV10": -0.09, "rev-vdW-DF2": 0.03, "PBE0-D3(BJ)": -0.1, "r²SCAN": 0.27}, "r²SCAN+rVV10": {"zero-point_energy_above_the_free_gas's_eV": 0.02, "gas's_wavenumbers_per_cm": [70, 100, 120, 130, 170, 570, 580, 1340, 2380], "gas's_bonds_Å": [1.168, 1.171], "nearest_contacts_Å": "O···As 2.97, O···As 2.99, C···Se 3.06, O···As 3.07, C···Se 3.19, O···Se 3.33", "gas's_Bader_charge": -0.1, "from_its_centre_to_the_untouched_film's_nearest_atom_Å": 2.37, "film's_largest_move_Å": "Se 0.92", "film's_strain_energy_eV": 0.18, "film's_bonds_changed": "none", "gas's_atoms_from_its_centre_Å": "C 0.00 -0.02 -0.01; O 1.16 0.06 0.14; O -1.16 -0.04 -0.13", "film's_atoms_within_4_Å_of_that_centre": "Se 0.54 -2.98 0.54; Se 0.85 -0.49 -3.05; As 1.54 3.02 -0.08; As -0.53 1.72 2.92; Se -1.79 2.95 1.17; As 2.30 -2.08 2.02; As -0.28 1.56 -3.56; As -3.55 -1.65 0.59"}}, "cell 4": {"energy_above_the_free_gas_eV": {"r²SCAN+rVV10": -0.46, "rev-vdW-DF2": -0.39, "PBE0-D3(BJ)": -0.43, "r²SCAN": -0.13}, "r²SCAN+rVV10": {"zero-point_energy_above_the_free_gas's_eV": 0.02, "gas's_wavenumbers_per_cm": [40, 70, 80, 110, 130, 590, 620, 1340, 2380], "gas's_bonds_Å": [1.169, 1.171], "nearest_contacts_Å": "O···As 3.15, O···As 3.19, O···Se 3.22, C···Se 3.29, O···Se 3.48, O···As 3.51", "gas's_Bader_charge": -0.08, "from_its_centre_to_the_untouched_film's_nearest_atom_Å": 2.96, "film's_largest_move_Å": "Se 0.61", "film's_strain_energy_eV": 0.04, "film's_bonds_changed": "none", "gas's_atoms_from_its_centre_Å": "C 0.01 0.01 0.00; O -0.70 0.42 0.83; O 0.70 -0.43 -0.84", "film's_atoms_within_4_Å_of_that_centre": "Se 2.41 1.82 1.35; As 0.22 -3.49 -0.09; As 0.51 2.80 -2.22; Se -2.56 2.44 -0.85; Se -3.47 -1.16 -0.57; As 3.18 -0.26 2.27; As -3.80 0.94 0.60"}}, "cell 5": {"energy_above_the_free_gas_eV": {"r²SCAN+rVV10": -0.41, "rev-vdW-DF2": -0.36, "PBE0-D3(BJ)": -0.39, "r²SCAN": -0.1}, "r²SCAN+rVV10": {"zero-point_energy_above_the_free_gas's_eV": 0.02, "gas's_wavenumbers_per_cm": [40, 60, 70, 100, 120, 600, 620, 1350, 2390], "gas's_bonds_Å": [1.168, 1.171], "nearest_contacts_Å": "O···Se 3.29, O···Se 3.34, C···Se 3.40, O···Se 3.48, O···Se 3.50, O···Se 3.59", "gas's_Bader_charge": -0.08, "from_its_centre_to_the_untouched_film's_nearest_atom_Å": 3.07, "film's_largest_move_Å": "Se 0.34", "film's_strain_energy_eV": 0.04, "film's_bonds_changed": "none", "gas's_atoms_from_its_centre_Å": "C 0.00 0.00 0.00; O 0.37 0.27 -1.08; O -0.37 -0.27 1.07", "film's_atoms_within_4_Å_of_that_centre": "Se -2.29 -2.37 -0.67; Se -3.00 1.08 -1.18; Se 2.17 1.94 1.95; Se 3.88 -0.29 -0.27"}}}, "run_times": ["r²SCAN+rVV10 relaxation and vibrations of the free gas, in VASP (3 atoms): 608 s on 16 vCPUs (Intel Xeon).", "single points in r²SCAN+rVV10, then rev-vdW-DF2, then r²SCAN, then PBE0-D3(BJ), in VASP, 16 runs (3 to 108 atoms): 222 to 11,484 s each on 16 vCPUs (AMD EPYC, Intel Xeon).", "r²SCAN+rVV10 relaxation of the film alone, in VASP, 13 runs (105 atoms): 511 to 2,132 s each on 16 vCPUs (AMD EPYC, Intel Xeon).", "the search for sites and paths with the learned potential PET-MAD-S 1.6, 5 runs (108 atoms): 6,189 to 9,098 s each on 16 vCPUs (AMD EPYC, Intel Xeon).", "r²SCAN+rVV10 relaxation of the gas at a site, in VASP, 19 runs (108 atoms): 533 to 2,040 s each on 16 vCPUs (AMD EPYC, Intel Xeon).", "r²SCAN+rVV10 search for the saddle at a top, in VASP, 56 runs (108 atoms): 917 to 9,194 s each on 16 vCPUs (AMD EPYC, Intel Xeon).", "r²SCAN+rVV10 relaxations from both sides of the highest top, in VASP, 5 runs (108 atoms): 3,680 to 10,883 s each on 16 vCPUs (AMD EPYC, Intel Xeon).", "single points in r²SCAN+rVV10, in VASP, 10 runs (105 atoms): 561 to 1,576 s each on 16 vCPUs (AMD EPYC, Intel Xeon).", "r²SCAN+rVV10 vibrations of the gas in the held film, in VASP, 10 runs (108 atoms): 2,442 to 10,015 s each on 16 vCPUs (AMD EPYC, Intel Xeon)."]}